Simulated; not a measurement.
{"formula": "Cs2VTe3", "space_group": "Cmcm", "property": "altermagnetism and spin splitting", "method": {"name": "r²SCAN+rVV10", "program": "dft", "known_error": "Its classing of a given order agreed with a second analysis for all 137 antiferromagnets in our tests, so it is as sure as the calculated order and structure."}, "notes": ["These values belong to the calculated collinear order, which may well not be the real one, and another order would have others.", "The values leave out spin–orbit coupling.", "The remaining notes are on the crystal's structure and ground state.", "Without a U, the gap in r²SCAN+rVV10 of a compound with moments on an open d shell can be several times too narrow.", "r²SCAN+rVV10 can choose the wrong magnetic order, or give one to a crystal that really has none."], "caution": "The crystal's structure or ground state is in some doubt; see the notes after the results.", "structure": {"cell": {"a": 13.196, "b": 10.11, "c": 7.327}, "sites": [["Cs", "8g", 0.1526, 0.1709, 0.25], ["V", "4c", 0, 0.5862, 0.25], ["Te", "4c", 0, 0.8361, 0.25], ["Te", "8e", 0.3664, 0, 0]], "relaxed_in": "r²SCAN+rVV10", "starting_structure": "a calculated one from the Open Quantum Materials Database"}, "values": {"is_altermagnet": false, "largest_spin_moment_within_a_sphere_μB": 1.37}, "ground_state": {"method": "r²SCAN+rVV10", "program": "dft", "energy_above_hull_meV_per_atom": 14, "magnetic_order": "antiferromagnetic", "kind_of_order_is_decided_in_this_method": false}, "notes_on_the_results": {"notes": ["In the calculated order, spins are parallel out to 7.33 Å, and opposed in half of the V–V pairs at 8.24 Å and in half at 8.31 Å. The real crystal's pattern can be another.", "It isn't an altermagnet, since a translation takes one spin's atoms to the other's, which makes the two spins' bands the same at every k-point. None of the orders that were searched is one.", "The remaining notes are on the crystal's structure and ground state.", "The magnetic order is undecided, since the lowest states are too close to rank with confidence.", "The gap depends on the order: in r²SCAN+rVV10 and on the same k-points, another state, with a net moment of 1.0 μB per formula unit, has a gap that is 0.05 eV narrower.", "The ground state's band edges weren't searched for again with spin–orbit coupling, so its gap with that may be too wide."]}}